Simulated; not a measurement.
{"formula": "EuMg2Sb2", "space_group": "P-3m1", "property": "lattice thermal conductivity", "of": {"temperature_K": 600}, "method": {"name": "the phonons' Boltzmann equation with three-phonon, four-phonon and isotope scattering but none by spins, and wave-like tunnelling between branches, on forces from r²SCAN+rVV10", "program": "The DFT code, phono3py 4.13 and FourPhonon 1.3, with our own scripts for the force constants", "known_error": "In our test of r²SCAN near 300 K on 44 crystals that are bonded in three dimensions, it lay typically 13% above single crystals' measured values and 50% above polycrystals', and one in ten was off by a factor of 2. None of those was a metal or a magnet, or held hydrogen."}, "notes": ["The conductivity is a mean over directions, for the perfect lattice as it is at 0 K, whether or not that survives to this temperature.", "The force constants were fitted to the forces in 68 randomly displaced supercells, without the long-range forces of Born charges, for which the crystal's gap in r²SCAN+rVV10 is too narrow.", "The forces are those of the antiferromagnetic state that was calculated, at 0 K. Heat that the spins carry is left out, and so is their scattering of phonons. That scattering would lower the lattice's part, above all where the spins are disordered. In our test at 300 K, MnF₂, MnO and MnTe, and NiO and Fe₂O₃ with a U, came out at 0.7 to 1.4 times their measured conductivities, but Cr₂O₃ at 3.4 times.", "The strongest bonds set the cubic forces' share, which says little of a loosely held atom.", "The carriers' medians are weighted by the heat that each mode carries, and that of the free path needn't be the product of the other two. These medians follow whichever modes still carry the heat, so more scattering can raise them.", "Branches are counted from the lowest at each wavevector.", "The phonons' mesh has 2,601 wavevectors, and a listed mode's share of the heat is that of all its equivalent wavevectors together. The modes nearest Γ also stand for the longer waves that the mesh misses, so their shares, and those of the lowest frequencies, depend on the mesh. The four-phonon rates are sampled at random, so the lifetime and share of a mode that is scattered mostly that way can be far off.", "Tunnelling between branches is in the conductivity, and is left out of the shares of the heat and of the medians.", "The heat capacity and the diffusivity too are the vibrations' alone.", "Wavevectors q are in the reciprocal axes of the conventional cell.", "The values leave out spin–orbit coupling.", "The remaining notes are on the crystal's structure and ground state.", "r²SCAN can make the volume of a compound of divalent Eu 5% too small.", "r²SCAN puts europium's filled 4f states too high, so the real gap may be much wider than r²SCAN's.", "With spin–orbit coupling a gap in r²SCAN+rVV10 is usually too narrow, so it needn't be nearer the real one than the gap without.", "r²SCAN+rVV10 can choose the wrong magnetic order, or give one to a crystal that really has none."], "caution": "The crystal's structure or ground state is in some doubt; see the notes after the results.", "structure": {"cell": {"a": 4.684, "c": 7.655}, "sites": [["Eu", "1a", 0, 0, 0], ["Mg", "2d", "1/3", "2/3", 0.3695], ["Sb", "2d", "1/3", "2/3", 0.7487]], "relaxed_in": "r²SCAN+rVV10", "starting_structure": "a measured one from the Crystallography Open Database"}, "values": {"conductivity_W_per_m_K": 2.8, "conductivity_by_axis_W_per_m_K": {"a": 2.8, "b": 2.8, "c": 2.9}, "isotopically_pure_conductivity_W_per_m_K": 2.9, "conductivity_in_100_nm_grains_W_per_m_K": 2.1, "frequency_below_which_heat_is_carried_in_100_nm_grains_cm-1": {"50%": 57, "90%": 97}, "percent_of_heat_by_the_lowest_three_branches_in_100_nm_grains": 70, "lattice_thermal_diffusivity_mm2_per_s": 2.0, "isochoric_heat_capacity_MJ_per_m3_K": 1.41, "heat_carriers": {"median_free_path_nm": 19, "median_speed_km_per_s": 1.8, "median_lifetime_ps": 11, "percent_of_heat_capacity_that_carries_half_the_heat": 3.2}, "frequency_below_which_heat_is_carried_cm-1": {"50%": 52, "90%": 92}, "percent_of_heat_by_frequency_cm-1": {"0 to 20": 15, "20 to 40": 21, "40 to 60": 28, "60 to 80": 19, "80 to 100": 12, "100 to 120": 3, "over 120": 3}, "percent_of_heat_by_branch": {"1": 32, "2": 25, "3": 20, "4": 8, "5": 7, "6": 3, "7 to 15": 6}, "modes_that_carry_the_most_heat": [{"branch": 3, "at": "q = (1/17, 0, 0)", "equivalent_wavevectors": 6, "frequency_cm-1": 20, "speed_km_per_s": 4.1, "lifetime_ps": 38, "percent_of_heat": 2.6}, {"branch": 2, "at": "q = (1/17, 0, 1/9)", "equivalent_wavevectors": 6, "frequency_cm-1": 16, "speed_km_per_s": 2.2, "lifetime_ps": 120, "percent_of_heat": 2.2}, {"branch": 3, "at": "q = (0, 0, 1/9)", "equivalent_wavevectors": 2, "frequency_cm-1": 18, "speed_km_per_s": 3.8, "lifetime_ps": 94, "percent_of_heat": 2.0}, {"branch": 1, "at": "q = (0, 1/17, 1/9)", "equivalent_wavevectors": 6, "frequency_cm-1": 16, "speed_km_per_s": 2.3, "lifetime_ps": 83, "percent_of_heat": 1.6}, {"branch": 1, "at": "q = (1/17, 0, 1/9)", "equivalent_wavevectors": 6, "frequency_cm-1": 15, "speed_km_per_s": 2.1, "lifetime_ps": 85, "percent_of_heat": 1.4}, {"branch": 3, "at": "q = (0, 1/17, 1/9)", "equivalent_wavevectors": 6, "frequency_cm-1": 27, "speed_km_per_s": 3.8, "lifetime_ps": 26, "percent_of_heat": 1.4}, {"branch": 1, "at": "q = (1/17, 0, 0)", "equivalent_wavevectors": 6, "frequency_cm-1": 11, "speed_km_per_s": 2.4, "lifetime_ps": 56, "percent_of_heat": 1.3}, {"branch": 1, "at": "q = (1/17, 1/17, 0)", "equivalent_wavevectors": 6, "frequency_cm-1": 18, "speed_km_per_s": 2.1, "lifetime_ps": 80, "percent_of_heat": 1.1}], "heat_capacity_weighted_anharmonic_linewidth_percent_of_frequency": 2.0, "cubic_forces_at_classical_thermal_displacements_percent_of_harmonic": 29, "four_phonon_percent_of_heat_carrying_phonons_scattering": 21, "tunnelling_percent_of_conductivity": 3}, "ground_state": {"method": "r²SCAN+rVV10", "program": "dft", "energy_above_hull_meV_per_atom": 0, "magnetic_order": "antiferromagnetic", "kind_of_order_is_decided_in_this_method": false}, "notes_on_the_results": {"notes": ["The conductivity would be 37% higher without four-phonon scattering, and 1% higher in the relaxation-time approximation.", "Our own correction for the longest sound waves, which phono3py's mesh samples poorly, gives 7% of the conductivity.", "The grains' walls are taken to scatter every phonon. The conductivity in grains includes 0.07 W/(m K) of tunnelling, which was calculated again with the walls' scattering added to the modes' widths.", "By the fitted force constants, the lowest optical mode at Γ is 81 cm⁻¹, moving the atoms mostly perpendicular to c, with 88% of its kinetic energy on Sb and 12% on Mg; and the lowest mode of the waves that double the cell, at A, is 44 cm⁻¹, moving the atoms mostly perpendicular to c, with 54% of its kinetic energy on Eu and 41% on Sb. A mode can be low because its atoms are heavy, so these shares needn't show which atom is held most loosely.", "A separate calculation of its harmonic spectrum, by frozen waves, found no imaginary mode at its own wavevectors.", "The remaining notes are on the crystal's structure and ground state.", "The magnetic order is undecided, since the lowest states are too close to rank with confidence."]}, "run_times": {"this_property": ["Drawing of randomly displaced supercells: 1 s on 4 vCPUs (Intel Xeon).", "r²SCAN+rVV10 single point, 72 runs (spin-polarised): from 38 s (30 atoms, 18 k-points) to 3.3 min (50 atoms, 48 k-points) on 16 vCPUs (AMD EPYC), summing to 1.7 h.", "phono3py and FourPhonon, phonon Boltzmann transport with three-phonon scattering and randomly sampled four-phonon processes, after a fit of force constants to given forces (5 atoms, 2,601 three-phonon q-points): 3.1 min on 16 vCPUs (AMD EPYC).", "Together these used 27 vCPU-hours."]}}